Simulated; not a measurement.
{"formula": "LaInGa", "space_group": "Imma", "property": "plasma frequency and Fermi velocity", "method": {"name": "r²SCAN", "program": "The DFT code and BoltzTraP2 26.3.1", "known_error": "In our tests on 28 metals, its plasma frequencies missed the measured ones by 13% in the median and were mostly too high, most of all in the magnets Fe and FeSn, at 1.7 and 2.6 times the measured."}, "notes": ["BoltzTraP2 interpolated the bands from 1362 irreducible k-points. The sums over the Fermi surface are at 300 K, without spin–orbit coupling. The plasma frequency is Drude's, unscreened. All electrons are taken to have one mean free path λ, which isn't calculated. Correlations that make electrons heavier are left out."], "structure": {"cell": {"a": 4.529, "b": 9.075, "c": 7.848}, "sites": [["La", "4a", 0, 0, 0], ["In", "4e", 0, 0.25, 0.3478], ["Ga", "4e", 0, 0.25, 0.682]], "relaxed_in": "r²SCAN", "starting_structure": "a calculated one from the Alexandria database"}, "values": {"plasma_frequency_eV": 3.62, "rms_fermi_velocity_1e5_m_per_s": 5.4, "resistivity_times_mean_free_path_1e-16_ohm_m2": 21.3, "lowest_plasma_frequency_eV": 2.97, "highest_plasma_frequency_eV": 4.04, "resistivity_times_mean_free_path_along_best_axis_1e-16_ohm_m2": 17.0, "resistivity_times_mean_free_path_along_worst_axis_1e-16_ohm_m2": 29.4}, "ground_state": {"method": "r²SCAN", "program": "dft", "energy_above_hull_meV_per_atom": 51, "magnetic_order": "none"}, "notes_on_the_results": {"notes": ["The plasma frequency is 4.04 eV along a, 3.76 along c and 2.97 along b, with a root mean square of 3.62. On their own k-mesh, these sums have 0.46 states per eV and atom at the Fermi level.", "The resistivity times λ is 17.0 × 10⁻¹⁶ Ω m² along a, 20.8 along c and 29.4 along b, with a harmonic mean of 21.3."]}, "run_times": {"this_property": ["r²SCAN single point with band energies (6 atoms, 288 k-points, bands at 89 k-points): 25 s on 4 vCPUs (Intel Xeon).", "r²SCAN single point with band energies, 6 runs (6 atoms, 288 k-points): from 6 s (bands at 320 k-points) to 48 s (bands at 1,362 k-points) on 16 vCPUs, summing to 1.8 min.", "BoltzTraP2, band interpolation and Boltzmann transport, 4 runs (6 atoms, 5 bands): from 4 s (89 irreducible k-points) to 11 s (1,362 irreducible k-points) on 4 vCPUs (Intel Xeon), summing to 25 s.", "Together these used 32 vCPU-minutes."]}}